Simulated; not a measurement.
{"formula": "Y2Co5B2", "space_group": "Cmcm", "property": "relaxed structure and formation energy", "method": {"name": "r²SCAN", "program": "dft", "known_error": "On magnetic metals in our tests, it missed measured formation enthalpies by 0.08 eV per atom and volumes by 2% on average. Its competing phases and elements may have used any of our builds. Put on one zero, their energies agreed within 0.13 meV per atom in nine of ten, but about one magnetic run in fifty ended in another state."}, "notes": ["A learned potential took the relaxation's first steps, and DFT finished it. No distortion of lower symmetry was looked for, except any that an order of spins or orbitals brings, so the crystal may be unstable against one.", "The hull is built from a list of measured and predicted phases of these elements, in the same method. Most of those were relaxed by a learned potential and then loosely by DFT, which in a few left the potential's cell as it was.", "In our tests the cohesive energies of 22 transition metals missed by 0.4 eV per atom on average, and a compound carries its elements' errors in proportion.", "The states at the Fermi level are averaged over about 0.1 eV.", "A label such as Y1 counts that element's sites, in the structure's order.", "The formation energy is relative to hcp Y (ferromagnetic in r²SCAN, unlike the real metal; the moments lower that metal by about 40 meV per Y atom), ferromagnetic fcc Co (lower in r²SCAN than its usual form) and α-rhombohedral B.", "r²SCAN puts the magnetic metals Cr, Fe and Co too low in energy beside many of their compounds, so one that has been made can seem unstable, most of all where that element is among its competing phases. In our tests, the formation energies of CoSb, Co₂P, Zr₂Co, HfCo₂, FeGe, FeSi and Cr₃Si lay about 0.1 to 0.2 eV per atom above measured ones, but those of Pt's alloys with Cr or Fe (CrPt₃, FePt, FePt₃ and Fe₃Pt) lay about as far below.", "r²SCAN can give a metal moments that are too large, or that the real one lacks, and can choose the wrong order."], "caution": "Some of these results are doubtful; see the notes after them.", "values": {"formation_energy_eV_per_atom": -0.279, "energy_above_hull_meV_per_atom": 71, "cohesive_energy_eV_per_atom": 5.2, "band_gap_eV": 0.0, "states_at_fermi_level_per_eV_per_atom": 0.57, "unenhanced_sommerfeld_coefficient_mJ_per_K2_per_mol_of_atoms": 1.35, "density_g_per_cm3": 7.41, "volume_Å3_per_atom": 12.31, "magnetic_order": "ferrimagnetic", "kind_of_order_is_decided_in_this_method": false, "net_moment_μB_per_formula_unit": 1.8, "dimensions_of_bonding": 3, "is_polar": false, "nearest_neighbours_Å": {"Co–B": 2.0, "Co–Co": 2.48, "Y–Co": 2.85}, "neighbours": {"Y1": "12 Co at 2.85 to 2.96 Å, 6 B at 2.91 to 2.99 Å and 2 Y at 2.94 and 3.04 Å", "Y2": "12 Co at 2.93 to 3.11 Å and 4 Y (1 at 3.04, 2 at 3.05 and 1 at 3.11 Å)", "Co1": "6 Co (4 at 2.49 and 2 at 2.65 Å) and 6 Y (4 at 2.95 and 2 at 3.00 Å) [icosahedron]", "Co2": "4 B (2 at 2.07 and 2 at 2.08 Å), 6 Co (2 at 2.54, 2 at 2.57 and 2 at 2.82 Å) and 4 Y at 2.91 Å", "Co3 and Co5": "2 B at 2.00 to 2.05 Å (91 to 95° apart), 6 Co at 2.48 to 2.89 Å and 5 Y at 2.85 to 3.11 Å", "Co4": "4 B (2 at 2.05 and 2 at 2.08 Å), 4 Co at 2.51 to 2.57 Å and 4 Y (2 at 2.93 and 2 at 2.96 Å) [2 more Co at 2.89 Å]", "B1 and B2": "6 Co at 2.00 to 2.08 Å and 3 Y at 2.91 to 2.99 Å [BCo₆Y₃ tricapped trigonal prism]"}, "lowest_mixture_of_other_formulas": [{"formula": "YCo2B2", "space_group": "I4/mmm", "share_of_atoms": 0.556, "formation_energy_eV_per_atom": -0.526, "structure_is_from": "the Materials Project"}, {"formula": "Y3Co8", "space_group": "Im-3m", "share_of_atoms": 0.391, "formation_energy_eV_per_atom": -0.14, "structure_is_by_analogy": true}, {"formula": "YCo11", "space_group": "I4_1/amd", "share_of_atoms": 0.053, "formation_energy_eV_per_atom": -0.06, "structure_is_from": "our own calculations"}], "energy_above_that_mixture_meV_per_atom": 71}, "structure": {"cell": {"a": 5.028, "b": 8.897, "c": 19.811}, "sites": [["Y", "8f", 0, 0.3173, 0.1759], ["Y", "8f", 0, 0.3329, 0.0226], ["Co", "4a", 0, 0, 0], ["Co", "4c", 0, 0.8181, 0.25], ["Co", "8f", 0, 0.177, 0.6077], ["Co", "8g", 0.2495, 0.5694, 0.25], ["Co", "16h", 0.2469, 0.0691, 0.1042], ["B", "8f", 0, 0.0147, 0.6775], ["B", "8f", 0, 0.3468, 0.6753]], "relaxed_in": "r²SCAN", "before_relaxation": {"source": "a guess, made by putting other elements into another crystal's structure, and relaxing or resizing it with learned potentials", "space_group": "P6_3/mmc", "cell": {"a": 5.041, "c": 19.839}, "sites": [["Y", "4f", "1/3", "2/3", 0.0241], ["Y", "4f", "1/3", "2/3", 0.1759], ["Co", "2a", 0, 0, 0], ["Co", "6h", 0.8326, 0.6652, 0.25], ["Co", "12k", 0.1641, 0.3282, 0.6048], ["B", "4e", 0, 0, 0.1772], ["B", "4f", "1/3", "2/3", 0.675]]}}, "notes_on_the_results": {"notes": ["The crystal's relaxation began in space group P6_3/mmc with 36 atoms in the primitive cell, and didn't keep that symmetry.", "No other structure of this formula was found to lie lower.", "The magnetic order is undecided, since the lowest states are too close to rank with confidence.", "Against the structure on which the magnetic orders were first compared, the lowest one's relaxation strains the crystal by up to 1.3% and shifts atoms by up to 0.14 Å."]}, "run_times": {"relaxation_and_ground_state": ["The learned potential PET-OMat, first guess at the structure, which DFT may not use (36 atoms): 10 s on 4 vCPUs (AMD EPYC).", "r²SCAN single point, 58 runs: from 22 s (36 atoms, 128 k-points, light settings) to 15 min (72 atoms, 64 k-points, spin-polarised, light settings) on 16 vCPUs, summing to 3.2 h.", "r²SCAN relaxation, 11 runs (spin-polarised): from 52 s (36 atoms, 128 k-points, 6 steps) to 16 min (36 atoms, 128 k-points, 5 steps) on 16 vCPUs, summing to 51 min.", "r²SCAN single point, with its SCF unconverged, 2 runs (36 atoms, 128 k-points, spin-polarised, light settings): 16 to 58 min each on 16 vCPUs (Intel Xeon).", "r²SCAN single point, 2 runs (36 atoms, 128 k-points, spin-polarised, light settings): 15 to 39 min each on 32 vCPUs (Intel Xeon).", "r²SCAN single point with band energies (36 atoms, 300 k-points, bands at 108 k-points, spin-polarised): 3.0 min on 16 vCPUs (Intel Xeon).", "Together these used 115 vCPU-hours."]}}